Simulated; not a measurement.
{"formula": "NaCuCoO4", "space_group": "P2/m", "property": "relaxed structure and formation energy", "method": {"name": "r²SCAN+U (U = 2.3 eV on Co)", "program": "dft", "known_error": "On oxides and halides with a U in our tests, it missed measured formation enthalpies by 0.03 eV per atom and volumes by 1% on average. Its competing phases and elements may have used any of our builds. Put on one zero, their energies agreed within 0.13 meV per atom in nine of ten, but about one magnetic run in fifty ended in another state."}, "notes": ["A learned potential took the relaxation's first steps, and DFT finished it. No distortion of lower symmetry was looked for, except any that an order of spins or orbitals brings, so the crystal may be unstable against one.", "The hull is built from a list of measured and predicted phases of these elements, in the same method. Most of those were relaxed by a learned potential and then loosely by DFT, which in a few left the potential's cell as it was.", "The energies of the metals with a U, and of O₂, F₂ and Cl₂, each have a shift that is fitted to measured formation enthalpies.", "The states at the Fermi level are averaged over about 0.1 eV.", "A label such as O1 counts that element's sites, in the structure's order.", "The formation energy is relative to bcc Na, fcc Cu, Co's fitted energy and O₂'s fitted energy.", "Our list of phases has no other structure of this formula, so none was compared.", "r²SCAN binds monovalent Cu in oxides too weakly against divalent Cu and the metal, by about 0.1 eV for each Cu atom in our test against measurement. So it makes Cu₂O unstable against CuO and Cu, though the real one is stable.", "r²SCAN+U can choose the wrong magnetic order, or give one to a crystal that really has none."], "caution": "Some of these results are doubtful; see the notes after them.", "structure": {"cell": {"a": 4.853, "b": 2.862, "c": 5.709, "beta": 108.15}, "sites": [["Na", "1a", 0, 0, 0], ["Cu", "1f", 0, 0.5, 0.5], ["Co", "1g", 0.5, 0, 0.5], ["O", "2m", 0.2349, 0, 0.6803], ["O", "2n", 0.2727, 0.5, 0.3159]], "relaxed_in": "r²SCAN+U (U = 2.3 eV on Co)", "before_relaxation": {"source": "a calculated one, made by putting other elements into a structure from the Materials Project or the Crystallography Open Database and relaxing it with the learned potential PET-OMat", "space_group": "P2/m", "cell": {"a": 4.906, "b": 2.913, "c": 5.814, "beta": 108.23}, "sites": [["Na", "1a", 0, 0, 0], ["Cu", "1f", 0, 0.5, 0.5], ["Co", "1g", 0.5, 0, 0.5], ["O", "2m", 0.2435, 0, 0.6773], ["O", "2n", 0.2781, 0.5, 0.3175]]}}, "values": {"formation_energy_eV_per_atom": -1.074, "energy_above_hull_meV_per_atom": 70, "band_gap_eV": 0.0, "states_at_fermi_level_per_eV_per_atom": 0.41, "unenhanced_sommerfeld_coefficient_mJ_per_K2_per_mol_of_atoms": 0.97, "density_g_per_cm3": 4.62, "volume_Å3_per_atom": 10.77, "magnetic_order": "ferromagnetic", "kind_of_order_is_decided_in_this_method": true, "net_moment_μB_per_formula_unit": 1.0, "dimensions_of_bonding": 3, "is_polar": false, "nearest_neighbours_Å": {"Co–O": 1.88, "Cu–O": 1.92, "Na–O": 2.36}, "neighbours": {"Na": "6 O (4 at 2.36 and 2 at 2.43 Å)", "Cu": "6 O (4 at 1.92 and 2 at 1.93 Å) [CuO₆ octahedron, angles 83 to 97°]", "Co": "6 O (2 at 1.88 and 4 at 1.91 Å) [CoO₆ octahedron, angles 83 to 97°]", "O1": "1 Co at 1.88 Å, 2 Cu at 1.92 Å and 1 Na at 2.43 Å", "O2": "2 Co at 1.91 Å, 1 Cu at 1.93 Å and 2 Na at 2.36 Å"}, "shortest_distances_of_other_pairs_Å": {"Cu–Co": 2.82, "Na–Na": 2.86, "Cu–Cu": 2.86, "Co–Co": 2.86, "Na–Co": 3.12, "Na–Cu": 3.19}, "lowest_mixture_of_other_formulas": [{"formula": "NaCo2O4", "space_group": "Pmmn", "share_of_atoms": 0.5, "formation_energy_eV_per_atom": -1.334, "structure_is_from": "the Materials Project"}, {"formula": "NaCuO2", "space_group": "C2/m", "share_of_atoms": 0.286, "formation_energy_eV_per_atom": -1.232, "structure_is_from": "the Materials Project"}, {"formula": "Cu3O4", "space_group": "P2_1/c", "share_of_atoms": 0.167, "formation_energy_eV_per_atom": -0.753, "structure_is_by_analogy": true}, {"formula": "O2", "share_of_atoms": 0.048}], "energy_above_that_mixture_meV_per_atom": 70}, "notes_on_the_results": {"notes": ["One compound that might be among its lowest competing phases, Cu₅Co₁₉O₃₂ (structure by analogy, space group R3m, with 56 atoms in its primitive cell), went uncalculated, so the energy above the hull may be too low.", "Through its 6 O, Na shares edges with 2 Na, 4 Cu and 2 Co, and corners with 6 Co. Through its 6 O, Cu shares edges with 4 Na, 2 Cu and 4 Co. Through its 6 O, Co shares edges with 2 Na, 4 Cu and 2 Co, and corners with 6 Na.", "Occupations of the d shells' natural orbitals, out of 1 for each spin, with U = 2.3 eV on Co: Co, majority 0.99, 0.98, 0.96, 0.36, 0.35 and minority 0.99, 0.96 × 2, 0.34, 0.33.", "The crystal comes out as a metal with its U, which suits insulators: a U favours moments, and an order of charges or orbitals that would open a gap can be missed."]}, "run_times": {"relaxation_and_ground_state": ["r²SCAN+U single point, 17 runs (7 atoms): from 11 s (336 k-points, light settings) to 74 s (120 k-points, spin-polarised) on 4 vCPUs (Intel Xeon), summing to 6.8 min.", "r²SCAN+U single point, 15 runs (spin-polarised): from 12 s (14 atoms, 180 k-points, light settings) to 1.7 min (28 atoms, 320 k-points) on 16 vCPUs (Intel Xeon), summing to 6.5 min.", "r²SCAN+U relaxation, 3 runs (spin-polarised): from 35 s (7 atoms, 480 k-points, 7 steps) to 79 s (14 atoms, 264 k-points, 12 steps) on 16 vCPUs (Intel Xeon), summing to 3.0 min.", "r²SCAN+U search for the lowest filling of the orbitals (7 atoms, 45 k-points, spin-polarised, light settings): 6.8 min on 4 vCPUs (Intel Xeon).", "r²SCAN+U single point with band energies, 2 runs (7 atoms, 1,280 k-points, spin-polarised): 22 s (bands at 736 k-points) and 37 s (bands at 5 k-points) on 16 vCPUs (Intel Xeon).", "Together these used 3.7 vCPU-hours."]}}